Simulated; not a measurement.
{"formula": "NaCo2(SeO4)2(OH)·H2O", "space_group": "Cm", "property": "orbital make-up of the electronic states", "method": {"name": "r²SCAN+U (U = 2.3 eV on Co), with Löwdin's projections of the states", "program": "our DFT code", "known_error": "In our tests on eleven compounds of Cr to Ni, VASP's U, which acts on other orbitals than our DFT code's, gave the d states 1 to 9 points more of the valence edge, in one made the lowest empty state another band's, and moved the d states' centre up by up to 0.4 eV and the anion's p down by up to 0.6 in the five where those were compared, while another choice of orbitals often changes a share by 10 to 60% of itself."}, "notes": ["Our DFT code projects the states on free atoms' orbitals, made orthogonal by Löwdin's method, and our own script averages over energy, so counts and shares are approximate.", "A shell's centre is the mean energy of the middle 80% of its filled states, over all its element's atoms, and its marks are the means around their 10% and 90% points. Its count includes its share of the bonds, so a formally empty shell has one too.", "What a shell has below the lowest energy that is counted, as in the 2s bands of N, O and F, is left out, so its count can be short.", "Energies are from the valence-band top, and states are counted down to −12 eV. A shell may have gaps between its marks, so its centre is a mean and needn't be a level. Weight in a distant band can pull a mark far out, and the centre too.", "The U lowers the filled states of the shell that it acts on and raises the empty ones, so these figures depend on its size.", "The shares of the highest filled and the lowest empty state are means over any states that are degenerate with them. Those within 0.3 eV can differ, since a flatter band nearby can outweigh that state.", "These states are calculated without spin–orbit coupling, which would split Se 4p.", "The remaining notes are on the crystal's structure and ground state.", "In our tests on oxides, the gap in r²SCAN with a U missed measured ones by 0.5 eV on average, and was about as often too wide as too narrow.", "r²SCAN+U can choose the wrong magnetic order, or give one to a crystal that really has none."], "caution": "Some of these results are doubtful; see the notes after them.", "structure": {"cell": {"a": 8.902, "b": 6.393, "c": 7.54, "beta": 114.96}, "sites": [["Na", "2a", -0.0005, 0, -0.0016], ["Co", "4b", 0.2475, 0.2471, 0.5017], ["H", "2a", 0.1824, 0, 0.7195], ["H", "2a", 0.8096, 0, 0.2727], ["H", "2a", 0.9807, 0, 0.4855], ["Se", "2a", 0.4112, 0, 0.2041], ["Se", "2a", 0.5885, 0, 0.7957], ["O", "2a", 0.149, 0, 0.5788], ["O", "2a", 0.2651, 0, 0.9845], ["O", "2a", 0.3178, 0, 0.3568], ["O", "2a", 0.6852, 0, 0.6461], ["O", "2a", 0.734, 0, 0.0163], ["O", "2a", 0.8462, 0, 0.4149], ["O", "4b", 0.028, 0.2877, 0.2472], ["O", "4b", 0.4725, 0.2127, 0.7512]], "relaxed_in": "r²SCAN+U (U = 2.3 eV on Co)", "starting_structure": "a calculated one from the Materials Project"}, "values": {"filled_shells": {"Co 3d": {"electrons_per_atom": 7.2, "centre_eV": -2.36, "lower_mark_eV": -5.2, "upper_mark_eV": -0.3}, "H 1s": {"electrons_per_atom": 0.3, "centre_eV": -7.53, "lower_mark_eV": -8.5, "upper_mark_eV": -4.6}, "Se 4p": {"electrons_per_atom": 1.4, "centre_eV": -6.42, "lower_mark_eV": -7.3, "upper_mark_eV": -3.9}, "O 2p": {"electrons_per_atom": 5.0, "centre_eV": -3.57, "lower_mark_eV": -7.3, "upper_mark_eV": -1.4}}, "shares_within_0.3_eV_of_the_valence_band_top_percent": {"Co 3d": 60, "O 2p": 37, "the rest": 2}, "shares_within_0.3_eV_of_the_conduction_band_bottom_percent": {"O 2p": 28, "Co 3d": 7, "H 1s": 2, "the rest": 63}, "shares_of_the_highest_filled_state_percent": {"Co 3d": 52, "O 2p": 46, "the rest": 2}, "shares_of_the_lowest_empty_state_percent": {"O 2p": 25, "Co 3d": 4, "H 1s": 3, "the rest": 69}}, "ground_state": {"method": "r²SCAN+U", "program": "our DFT code", "energy_above_hull_meV_per_atom": 0, "magnetic_order": "antiferromagnetic"}, "notes_on_the_results": {"notes": ["The rest of the states lies in shells that aren't named, such as most elements' outer s, or in no orbital, as between the atoms. At the conduction-band bottom it is so large that the named shells are a poor description. Most metals' empty p shells aren't projected on, so their neighbours' counts and shares take in part of that weight.", "The remaining notes are on the crystal's structure and ground state.", "The electrons with a U may settle in several states, and this is the lowest that a search found in this cell."]}, "run_times": {"this_property": ["Our DFT code, r²SCAN+U single point with density of states (36 atoms, 75 k-points, 700-point k-mesh for the density of states, spin-polarised): 7.8 min on 16 vCPUs (Intel Xeon)."]}}